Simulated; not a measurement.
{"formula": "TlAgHgF6", "space_group": "P4_2nm", "property": "plasma frequency and Fermi velocity", "method": {"name": "r²SCAN", "program": "The DFT code and BoltzTraP2 26.3.1", "known_error": "In our tests on 28 metals, its plasma frequencies missed the measured ones by 13% in the median and were mostly too high, most of all in the magnets Fe and FeSn, at 1.7 and 2.6 times the measured."}, "notes": ["BoltzTraP2 interpolated the bands from 192 irreducible k-points. The sums over the Fermi surface are at 300 K, without spin–orbit coupling. The plasma frequency is Drude's, unscreened. All electrons are taken to have one mean free path λ, which isn't calculated. Correlations that make electrons heavier are left out.", "The remaining notes are on the crystal's structure and ground state.", "r²SCAN puts Cu's and Ag's filled d levels too high, so such a compound's gap is typically 1 to 2 eV too narrow, and can close."], "caution": "Some of these results are doubtful; see the notes after them.", "values": {"plasma_frequency_eV": 0.53, "rms_fermi_velocity_1e5_m_per_s": 1.65, "resistivity_times_mean_free_path_1e-16_ohm_m2": 444}, "structure": {"cell": {"a": 5.234, "c": 10.916}, "sites": [["Tl", "2a", 0, 0, 0], ["Ag", "2a", 0, 0, 0.3339], ["Hg", "2a", 0, 0, 0.6684], ["F", "4c", 0.1846, 0.1846, 0.8427], ["F", "4c", 0.1956, 0.1956, 0.1512], ["F", "4c", 0.2079, 0.2079, 0.5078]], "relaxed_in": "r²SCAN", "starting_structure": "a calculated one from the Alexandria database"}, "ground_state": {"method": "r²SCAN", "program": "dft", "energy_above_hull_meV_per_atom": 41, "magnetic_order": "none"}, "notes_on_the_results": {"notes": ["On their own k-mesh, these sums have 0.066 states per eV and atom at the Fermi level.", "The resistivity times λ is 391 × 10⁻¹⁶ Ω m² in the ab plane and 611 along c, with a harmonic mean of 444.", "In this method it has few carriers, whose number rests on a slight overlap of the bands, so these figures are only rough.", "The remaining notes are on the crystal's structure and ground state.", "Spin–orbit coupling takes the ground state's density of states at the Fermi level from 0.08 to 0.11 per eV per atom."]}, "run_times": {"this_property": ["r²SCAN single point with band energies, 5 runs (18 atoms, 144 k-points): from 16 s (bands at 40 k-points) to 72 s (bands at 320 k-points) on 16 vCPUs (Intel Xeon), summing to 3.2 min.", "BoltzTraP2, band interpolation and Boltzmann transport, 3 runs (18 atoms): from 2 s (5 bands, 40 irreducible k-points) to 2 s (5 bands, 192 irreducible k-points) on 4 vCPUs (AMD EPYC), summing to 6 s.", "Together these used 52 vCPU-minutes."]}}